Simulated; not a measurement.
{"formula": "CaFeCuC", "space_group": "P4/nmm", "property": "plasma frequency and Fermi velocity", "method": {"name": "r²SCAN", "program": "The DFT code and BoltzTraP2 26.3.1", "known_error": "In our tests on 28 metals, its plasma frequencies missed the measured ones by 13% in the median and were mostly too high, most of all in the magnets Fe and FeSn, at 1.7 and 2.6 times the measured."}, "notes": ["BoltzTraP2 interpolated the bands from 180 irreducible k-points. The sums over the Fermi surface are at 300 K, without spin–orbit coupling. The plasma frequency is Drude's, unscreened. All electrons are taken to have one mean free path λ, which isn't calculated. Correlations that make electrons heavier are left out.", "These are the figures of the magnetic order that is given, and can change much with that order.", "The remaining notes are on the crystal's structure and ground state.", "r²SCAN puts the magnetic metals Cr, Fe and Co too low in energy beside many of their compounds, so one that has been made can seem unstable, most of all where that element is among its competing phases."], "caution": "The crystal's structure or ground state is in some doubt; see the notes after the results.", "values": {"plasma_frequency_eV": 2.65, "rms_fermi_velocity_1e5_m_per_s": 2.84, "resistivity_times_mean_free_path_1e-16_ohm_m2": 21.7, "lowest_plasma_frequency_eV": 1.37, "highest_plasma_frequency_eV": 3.09, "resistivity_times_mean_free_path_along_best_axis_1e-16_ohm_m2": 16.1, "resistivity_times_mean_free_path_along_worst_axis_1e-16_ohm_m2": 70.6}, "structure": {"origin_choice": 2, "cell": {"a": 3.434, "c": 9.851}, "sites": [["Ca", "2c", 0.25, 0.25, 0.2471], ["Fe", "2a", 0.75, 0.25, 0], ["Cu", "2b", 0.75, 0.25, 0.5], ["C", "2c", 0.25, 0.25, 0.9148]], "relaxed_in": "r²SCAN", "starting_structure": "a calculated one from the Alexandria database"}, "ground_state": {"method": "r²SCAN", "program": "dft", "energy_above_hull_meV_per_atom": 204, "magnetic_order": "antiferromagnetic", "kind_of_order_is_decided_in_this_method": false}, "notes_on_the_results": {"notes": ["The plasma frequency is 3.09 eV in the ab plane and 1.37 along c, with a root mean square of 2.65. On their own k-mesh, these sums have 0.48 states per eV and atom at the Fermi level.", "The resistivity times λ is 16.1 × 10⁻¹⁶ Ω m² in the ab plane and 70.6 along c, with a harmonic mean of 21.7.", "The remaining notes are on the crystal's structure and ground state.", "The magnetic order is undecided, since the lowest states are too close to rank with confidence. DFT often gives a metal weak moments that the real one lacks, so this one's may not be real."]}, "run_times": {"this_property": ["r²SCAN single point with band energies, 3 runs (8 atoms, 768 k-points, spin-polarised): from 29 s (bands at 180 k-points) to 38 s (bands at 72 k-points) on 16 vCPUs (AMD EPYC), summing to 1.7 min.", "BoltzTraP2, band interpolation and Boltzmann transport, 2 runs (8 atoms, 12 bands): 5 s (72 irreducible k-points) and 6 s (180 irreducible k-points) on 4 vCPUs (AMD EPYC).", "Together these used 28 vCPU-minutes."]}}